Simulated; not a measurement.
{"formula": "SrPd4Zn8", "space_group": "I4/mmm", "property": "orbital make-up of the electronic states", "method": {"name": "r²SCAN, with Löwdin's projections of the states", "program": "our DFT code", "known_error": "In our tests on 61 crystals, our DFT code and VASP agreed within 0.05 eV on a centre and 1 point on a share nine times in ten, but another choice of orbitals often changes a share by 10 to 60% of itself, and typically moves a centre by 0.1 eV, or by 0.3 for an early metal's d and 0.7 for a metal's p."}, "notes": ["Our DFT code projects the states on free atoms' orbitals, made orthogonal by Löwdin's method, and our own script averages over energy, so counts and shares are approximate.", "A shell's centre is the mean energy of the middle 80% of its filled states, over all its element's atoms, and its marks are the means around their 10% and 90% points. Its count includes its share of the bonds, so a formally empty shell has one too.", "In our tests against measurement (in arXiv:1505.05245 and arXiv:2007.11150), r²SCAN put the d states of Zn and Cd 1.6 to 3.2 eV too high.", "Energies are from the Fermi level, and states are counted down to −12 eV, or −17 for Zn 3d. A shell may have gaps between its marks, so its centre is a mean and needn't be a level. Weight in a distant band can pull a mark far out, and the centre too.", "Densities of states are of both spins, and are converged to about 5%, except beside narrow peaks and in dips. Those at the Fermi level are averaged over about 0.1 eV, so beside a steep edge they take in its tail.", "The empty d shell of Sr is projected on for the shares, and not for the counts.", "The d shell of Sr is wide enough to take in part of the neighbours' states, so its weight at the Fermi level can be too high."], "caution": "Some of these results are doubtful; see the notes after them.", "values": {"filled_shells": {"Pd 4d": {"electrons_per_atom": 9.6, "centre_eV": -3.42, "lower_mark_eV": -5.3, "upper_mark_eV": -2.0}, "Zn 3d": {"electrons_per_atom": 10.0, "centre_eV": -7.54, "lower_mark_eV": -8.0, "upper_mark_eV": -7.1}}, "states_at_the_fermi_level_per_eV_per_atom": 0.39, "mean_states_per_eV_per_atom_in_ranges_from_the_fermi_level": {"−1.5 to 0 eV": 0.31, "−0.3 to 0 eV": 0.37, "0 to 0.3 eV": 0.4, "0 to 1.5 eV": 0.38}, "shares_at_the_fermi_level_percent": {"Sr 4d": 14, "Pd 4d": 14, "Zn 3d": 1, "the rest": 70}, "states_at_the_fermi_level_per_eV_per_atom_of_its_element": {"Sr 4d": 0.73, "Pd 4d": 0.18, "Zn 3d": 0.008}}, "structure": {"cell": {"a": 8.784, "c": 5.458}, "sites": [["Sr", "2a", 0, 0, 0], ["Pd", "8f", 0.25, 0.25, 0.25], ["Zn", "8i", 0.3501, 0, 0], ["Zn", "8j", 0.2718, 0.5, 0]], "relaxed_in": "r²SCAN", "starting_structure": "a calculated one from the Alexandria database"}, "ground_state": {"method": "r²SCAN", "program": "our DFT code", "energy_above_hull_meV_per_atom": 52, "magnetic_order": "none"}, "notes_on_the_results": {"notes": ["Within 1.5 eV of the Fermi level the density of states, per eV and atom and averaged over about 0.1 eV, is highest (0.43) at +0.60 eV. Within 1.5 eV of the Fermi level it is lowest (0.26) at −1.00 eV.", "The rest of the states lies in shells that aren't named, such as most elements' outer s, or in no orbital, as between the atoms. At the Fermi level it is so large that the named shells are a poor description. Most metals' empty p shells aren't projected on, so their neighbours' counts and shares take in part of that weight."]}, "run_times": {"this_property": ["Our DFT code, r²SCAN single point with density of states, 2 runs (13 atoms, 8×8×8 k-mesh, 14×14×14 k-mesh for the density of states): 33 to 36 s each on 16 vCPUs (AMD EPYC).", "Of these, the runs added for the analysis of the shells (methods run: r²SCAN) used 8.8 vCPU-minutes.", "Of these, the runs added for the analysis of the Fermi level (methods run: r²SCAN) used 9.6 vCPU-minutes.", "A calculation may also rest on runs that weren't added for it."]}}